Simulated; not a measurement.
{"series": "On CoCl₂(10-14), one Co atom takes one H after another", "what_changes": "their number", "about": "These values are gathered from the members' own records, and the series may have further members that aren't given here. A pair of members is compared in the methods that have both. The methods disagree on it if two put it in opposite orders, each by more than any stated margin, and it's otherwise too close to tell if one is within that margin. Signs are counted likewise. A percentage is null where the mean size is within the margin. Agreement between methods doesn't show that they're right.", "quantities": [{"quantity": "the energy to take up the last ligand from its acid, in eV", "methods_and_checks": ["A model of a step in thermal atomic layer etching. Materials and reagents are varied systematically, so this pair needn't be a known or workable etch. Each value is the energy of its equation's right side less the left, so a large positive one is a very unfavourable step. What isn't in square brackets is a gas. Each gas is the one written molecule, though some would condense or form dimers, as those of Al and Ga do strongly. Plane-wave PAW DFT, with no zero-point terms. Learned potentials proposed the structures, r²SCAN+rVV10 converged them, and any other method is a single point on those. RPBE has no dispersion term, so can put a state that dispersion binds, as it does a large adsorbed molecule, far too high. This sort missed our check against the temperatures at which chlorosilanes and TiCl₄ begin to etch fluoride powders, which tests only an order. Over 17 cases, the energy of an atom's whole removal from one flat face in r²SCAN+rVV10 put 28 of 38 like pairs (74%) in the measured order, where the mark was 75% and chance gives 50%. Those cases rest on seven slabs, and no other ligand or sort of surface was tested. With two or more ligands on the atom, one search alone can miss a far lower form. "], "members": [{"member": "1", "note": "[surface] + H₂ → [Co with 1 H] + HCl. HSE06-D3(BJ), RPBE and rev-vdW-DF2 are less sure here. Its own record lists a doubt.", "r²SCAN+rVV10": 1.75, "HSE06-D3(BJ)": 1.75, "rev-vdW-DF2": 1.17, "RPBE": 0.93}, {"member": "2", "note": "[Co with 1 H] + H₂ → [Co with 2 H] + HCl. With 2 H, 1 H lies under the surface, and no way there was calculated. So that state's energy isn't that of binding on top. By DFT, the surface with 2 H on its Co atom and 2 Cl fewer is metastable by about 0.2 eV. HSE06-D3(BJ), RPBE and rev-vdW-DF2 are less sure here. Its own record lists a doubt.", "r²SCAN+rVV10": 1.23, "HSE06-D3(BJ)": 1.9, "rev-vdW-DF2": 0.56, "RPBE": 0.18}], "agreement": {"margin": 0.03, "all methods but RPBE": {"on_each_member's_sign": {"agree": 2, "disagree": 0}, "on_each_pair's_order": {"agree": 0, "disagree": 1}}, "all methods": {"on_each_member's_sign": {"agree": 2, "disagree": 0}, "on_each_pair's_order": {"agree": 0, "disagree": 1}}, "HSE06-D3(BJ) against r²SCAN+rVV10": {"on_each_member's_sign": {"agree": 2, "disagree": 0}, "on_each_pair's_order": {"agree": 0, "disagree": 1}, "mean_difference": 0.335, "mean_absolute_difference_as_percent_of_the_mean_size": 22.5, "mean_absolute_difference_in_changes_between_members_as_percent_of_their_mean_size": 128.8}, "rev-vdW-DF2 against r²SCAN+rVV10": {"on_each_member's_sign": {"agree": 2, "disagree": 0}, "on_each_pair's_order": {"agree": 1, "disagree": 0}, "mean_difference": -0.625, "mean_absolute_difference_as_percent_of_the_mean_size": 41.9, "mean_absolute_difference_in_changes_between_members_as_percent_of_their_mean_size": 17.3}, "RPBE against r²SCAN+rVV10": {"on_each_member's_sign": {"agree": 2, "disagree": 0}, "on_each_pair's_order": {"agree": 1, "disagree": 0}, "mean_difference": -0.935, "mean_absolute_difference_as_percent_of_the_mean_size": 62.8, "mean_absolute_difference_in_changes_between_members_as_percent_of_their_mean_size": 44.2}}}, {"quantity": "the energy for the atom to leave with its ligands, in eV", "methods_and_checks": ["A model of a step in thermal atomic layer etching. Materials and reagents are varied systematically, so this pair needn't be a known or workable etch. Each value is the energy of its equation's right side less the left, so a large positive one is a very unfavourable step. What isn't in square brackets is a gas. Each gas is the one written molecule, though some would condense or form dimers, as those of Al and Ga do strongly. Plane-wave PAW DFT, with no zero-point terms. Learned potentials proposed the structures, r²SCAN+rVV10 converged them, and any other method is a single point on those. RPBE has no dispersion term, so can put a state that dispersion binds, as it does a large adsorbed molecule, far too high. This sort missed our check against the temperatures at which chlorosilanes and TiCl₄ begin to etch fluoride powders, which tests only an order. Over 17 cases, the energy of an atom's whole removal from one flat face in r²SCAN+rVV10 put 28 of 38 like pairs (74%) in the measured order, where the mark was 75% and chance gives 50%. Those cases rest on seven slabs, and no other ligand or sort of surface was tested. With two or more ligands on the atom, one search alone can miss a far lower form. "], "members": [{"member": "1", "note": "[Co with 1 H] → [vacancy] + CoHCl. HSE06-D3(BJ), RPBE and rev-vdW-DF2 are less sure here. Its own record lists a doubt.", "r²SCAN+rVV10": 2.81, "HSE06-D3(BJ)": 2.86, "rev-vdW-DF2": 2.65, "RPBE": 1.54}, {"member": "2", "note": "[Co with 2 H] → [vacancy] + CoH₂. With 2 H, 1 H lies under the surface, and no way there was calculated. So that state's energy isn't that of binding on top. By DFT, the surface with 2 H on its Co atom and 2 Cl fewer is metastable by about 0.2 eV. HSE06-D3(BJ), RPBE and rev-vdW-DF2 are less sure here. Its own record lists a doubt.", "r²SCAN+rVV10": 3.24, "HSE06-D3(BJ)": 2.52, "rev-vdW-DF2": 3.65, "RPBE": 2.84}], "agreement": {"margin": 0.03, "all methods but RPBE": {"on_each_member's_sign": {"agree": 2, "disagree": 0}, "on_each_pair's_order": {"agree": 0, "disagree": 1}}, "all methods": {"on_each_member's_sign": {"agree": 2, "disagree": 0}, "on_each_pair's_order": {"agree": 0, "disagree": 1}}, "HSE06-D3(BJ) against r²SCAN+rVV10": {"on_each_member's_sign": {"agree": 2, "disagree": 0}, "on_each_pair's_order": {"agree": 0, "disagree": 1}, "mean_difference": -0.335, "mean_absolute_difference_as_percent_of_the_mean_size": 12.7, "mean_absolute_difference_in_changes_between_members_as_percent_of_their_mean_size": 179.1}, "rev-vdW-DF2 against r²SCAN+rVV10": {"on_each_member's_sign": {"agree": 2, "disagree": 0}, "on_each_pair's_order": {"agree": 1, "disagree": 0}, "mean_difference": 0.125, "mean_absolute_difference_as_percent_of_the_mean_size": 9.4, "mean_absolute_difference_in_changes_between_members_as_percent_of_their_mean_size": 132.6}, "RPBE against r²SCAN+rVV10": {"on_each_member's_sign": {"agree": 2, "disagree": 0}, "on_each_pair's_order": {"agree": 1, "disagree": 0}, "mean_difference": -0.835, "mean_absolute_difference_as_percent_of_the_mean_size": 27.6, "mean_absolute_difference_in_changes_between_members_as_percent_of_their_mean_size": 202.3}}}, {"quantity": "the energy of the whole removal from this site, in eV", "methods_and_checks": ["A model of a step in thermal atomic layer etching. Materials and reagents are varied systematically, so this pair needn't be a known or workable etch. Each value is the energy of its equation's right side less the left, so a large positive one is a very unfavourable step. What isn't in square brackets is a gas. Each gas is the one written molecule, though some would condense or form dimers, as those of Al and Ga do strongly. Plane-wave PAW DFT, with no zero-point terms. Learned potentials proposed the structures, r²SCAN+rVV10 converged them, and any other method is a single point on those. RPBE has no dispersion term, so can put a state that dispersion binds, as it does a large adsorbed molecule, far too high. This sort missed our check against the temperatures at which chlorosilanes and TiCl₄ begin to etch fluoride powders, which tests only an order. Over 17 cases, the energy of an atom's whole removal from one flat face in r²SCAN+rVV10 put 28 of 38 like pairs (74%) in the measured order, where the mark was 75% and chance gives 50%. Those cases rest on seven slabs, and no other ligand or sort of surface was tested. With two or more ligands on the atom, one search alone can miss a far lower form. "], "members": [{"member": "1", "note": "[surface] + H₂ → [vacancy] + CoHCl + HCl. HSE06-D3(BJ), RPBE and rev-vdW-DF2 are less sure here. Its own record lists a doubt.", "r²SCAN+rVV10": 4.56, "HSE06-D3(BJ)": 4.6, "rev-vdW-DF2": 3.82, "RPBE": 2.47, "ωB97M-V": 4.68}, {"member": "2", "note": "[surface] + 2 H₂ → [vacancy] + CoH₂ + 2 HCl. HSE06-D3(BJ), RPBE and rev-vdW-DF2 are less sure here. Its own record lists a doubt.", "r²SCAN+rVV10": 6.22, "HSE06-D3(BJ)": 6.17, "rev-vdW-DF2": 5.38, "RPBE": 3.94, "ωB97M-V": 6.28}], "agreement": {"margin": 0.03, "all methods but RPBE": {"on_each_member's_sign": {"agree": 2, "disagree": 0}, "on_each_pair's_order": {"agree": 1, "disagree": 0}}, "all methods": {"on_each_member's_sign": {"agree": 2, "disagree": 0}, "on_each_pair's_order": {"agree": 1, "disagree": 0}}, "HSE06-D3(BJ) against r²SCAN+rVV10": {"on_each_member's_sign": {"agree": 2, "disagree": 0}, "on_each_pair's_order": {"agree": 1, "disagree": 0}, "mean_difference": -0.005, "mean_absolute_difference_as_percent_of_the_mean_size": 0.8, "mean_absolute_difference_in_changes_between_members_as_percent_of_their_mean_size": 5.4}, "rev-vdW-DF2 against r²SCAN+rVV10": {"on_each_member's_sign": {"agree": 2, "disagree": 0}, "on_each_pair's_order": {"agree": 1, "disagree": 0}, "mean_difference": -0.79, "mean_absolute_difference_as_percent_of_the_mean_size": 14.7, "mean_absolute_difference_in_changes_between_members_as_percent_of_their_mean_size": 6.0}, "ωB97M-V against r²SCAN+rVV10": {"on_each_member's_sign": {"agree": 2, "disagree": 0}, "on_each_pair's_order": {"agree": 1, "disagree": 0}, "mean_difference": 0.09, "mean_absolute_difference_as_percent_of_the_mean_size": 1.7, "mean_absolute_difference_in_changes_between_members_as_percent_of_their_mean_size": 3.6}, "RPBE against r²SCAN+rVV10": {"on_each_member's_sign": {"agree": 2, "disagree": 0}, "on_each_pair's_order": {"agree": 1, "disagree": 0}, "mean_difference": -2.18, "mean_absolute_difference_as_percent_of_the_mean_size": 40.5, "mean_absolute_difference_in_changes_between_members_as_percent_of_their_mean_size": 11.4}}}, {"quantity": "the energy of the whole removal from the bulk crystal, in eV", "methods_and_checks": ["A model of a step in thermal atomic layer etching. Materials and reagents are varied systematically, so this pair needn't be a known or workable etch. Each value is the energy of its equation's right side less the left, so a large positive one is a very unfavourable step. What isn't in square brackets is a gas. Each gas is the one written molecule, though some would condense or form dimers, as those of Al and Ga do strongly. Plane-wave PAW DFT, with no zero-point terms. Learned potentials proposed the structures, r²SCAN+rVV10 converged them, and any other method is a single point on those. RPBE has no dispersion term, so can put a state that dispersion binds, as it does a large adsorbed molecule, far too high. This sort missed our check against the temperatures at which chlorosilanes and TiCl₄ begin to etch fluoride powders, which tests only an order. Over 17 cases, the energy of an atom's whole removal from one flat face in r²SCAN+rVV10 put 28 of 38 like pairs (74%) in the measured order, where the mark was 75% and chance gives 50%. Those cases rest on seven slabs, and no other ligand or sort of surface was tested. With two or more ligands on the atom, one search alone can miss a far lower form. "], "members": [{"member": "1", "note": "[Co's share of the crystal] + H₂ → CoHCl + HCl. Its own record lists a doubt.", "r²SCAN+rVV10": 4.02, "HSE06-D3(BJ)": 3.93, "rev-vdW-DF2": 3.59, "RPBE": 2.36, "ωB97M-V": 3.95}, {"member": "2", "note": "[Co's share of the crystal] + 2 H₂ → CoH₂ + 2 HCl. Its own record lists a doubt.", "r²SCAN+rVV10": 5.67, "HSE06-D3(BJ)": 5.49, "rev-vdW-DF2": 5.15, "RPBE": 3.83, "ωB97M-V": 5.55}], "agreement": {"margin": 0.03, "all methods but RPBE": {"on_each_member's_sign": {"agree": 2, "disagree": 0}, "on_each_pair's_order": {"agree": 1, "disagree": 0}}, "all methods": {"on_each_member's_sign": {"agree": 2, "disagree": 0}, "on_each_pair's_order": {"agree": 1, "disagree": 0}}, "HSE06-D3(BJ) against r²SCAN+rVV10": {"on_each_member's_sign": {"agree": 2, "disagree": 0}, "on_each_pair's_order": {"agree": 1, "disagree": 0}, "mean_difference": -0.135, "mean_absolute_difference_as_percent_of_the_mean_size": 2.8, "mean_absolute_difference_in_changes_between_members_as_percent_of_their_mean_size": 5.5}, "rev-vdW-DF2 against r²SCAN+rVV10": {"on_each_member's_sign": {"agree": 2, "disagree": 0}, "on_each_pair's_order": {"agree": 1, "disagree": 0}, "mean_difference": -0.475, "mean_absolute_difference_as_percent_of_the_mean_size": 9.8, "mean_absolute_difference_in_changes_between_members_as_percent_of_their_mean_size": 5.5}, "ωB97M-V against r²SCAN+rVV10": {"on_each_member's_sign": {"agree": 2, "disagree": 0}, "on_each_pair's_order": {"agree": 1, "disagree": 0}, "mean_difference": -0.095, "mean_absolute_difference_as_percent_of_the_mean_size": 2.0, "mean_absolute_difference_in_changes_between_members_as_percent_of_their_mean_size": 3.0}, "RPBE against r²SCAN+rVV10": {"on_each_member's_sign": {"agree": 2, "disagree": 0}, "on_each_pair's_order": {"agree": 1, "disagree": 0}, "mean_difference": -1.75, "mean_absolute_difference_as_percent_of_the_mean_size": 36.1, "mean_absolute_difference_in_changes_between_members_as_percent_of_their_mean_size": 10.9}}}]}